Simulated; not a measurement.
{"formula": "OsO3F2", "space_group": "P2_1/c", "property": "Bader charges", "method": {"name": "r²SCAN+rVV10, with Bader's analysis of the density", "program": "our DFT code", "known_error": "In our tests on over 100 crystals, our DFT code's and VASP's mean charges of an element differed by 0.01 e in the median, and by about 0.3 e at most, in perchlorates, where our DFT code's match a calculation with all the electrons."}, "notes": ["Sites are numbered by element in the order of the structure's list, and are given only where an element's atoms differ by 0.05 e or more.", "A Bader charge is not an oxidation state: in a salt it's usually smaller, and in an alloy it also counts how the atoms share the space.", "Our own script averages the atoms' charges, and gives any maximum of the density on a bond between two like atoms of a non-metal or metalloid to those atoms.", "The values leave out spin–orbit coupling.", "The remaining notes are on the crystal's structure and ground state.", "The gap in r²SCAN+rVV10 is typically 20 to 30% too narrow, by our tests."], "structure": {"cell": {"a": 5.323, "b": 4.856, "c": 11.942, "beta": 98.97}, "sites": [["Os", "4e", 0.1982, 0.2219, 0.3664], ["O", "4e", 0.2453, 0.096, 0.9878], ["O", "4e", 0.3401, 0.581, 0.9044], ["O", "4e", 0.4033, 0.1305, 0.7903], ["F", "4e", 0.0481, 0.043, 0.2082], ["F", "4e", 0.1305, 0.6069, 0.1134]], "relaxed_in": "r²SCAN+rVV10", "starting_structure": "a calculated one from the Materials Project"}, "values": {"mean_charges_e": {"Os": 3.01, "O": -0.59, "F": -0.63}, "charges_of_unlike_sites_e": {"F1": -0.68, "F2": -0.57}, "mean_basin_volumes_Å3": {"Os": 9.3, "O": 13.9, "F": 12.6}}, "ground_state": {"method": "r²SCAN+rVV10", "program": "our DFT code", "energy_above_hull_meV_per_atom": 0, "magnetic_order": "none"}, "run_times": {"this_property": ["Our DFT code, r²SCAN+rVV10 single point with Bader charges (24 atoms, 120 k-points): 16 s on 16 vCPUs (AMD EPYC)."]}}